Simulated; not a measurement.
{"formula": "KOsOF4", "space_group": "C2/m", "property": "band gap", "method": {"name": "HSE06, without phonons or spin–orbit coupling", "program": "dft", "known_error": "In our one test on a magnet of a 4d or 5d metal HSE06's gap was about 2 eV wider than the measured one, and in 44 magnetic insulators of 3d metals it missed by 0.7 eV on average."}, "notes": ["Whether the gap is direct is judged in the zone of the magnetic cell, which is twice as large as the crystal's primitive cell and folds its bands.", "Excitations within a partly filled d shell can absorb light far below this gap.", "Spin–orbit coupling, which is left out, may change this gap.", "The remaining notes are on the crystal's structure and ground state.", "The magnetic orders were compared without spin–orbit coupling, which is strong on Os, and can change which is lowest.", "r²SCAN can choose the wrong magnetic order, or give one to a crystal that really has none."], "structure": {"cell": {"a": 9.191, "b": 3.721, "c": 6.397, "beta": 114.44}, "sites": [["K", "2a", 0, 0, 0], ["Os", "2d", 0, 0.5, 0.5], ["O", "2c", 0, 0, 0.5], ["F", "4i", 0.3305, 0, 0.1965], ["F", "4i", 0.3642, 0, 0.6612]], "relaxed_in": "r²SCAN", "starting_structure": "a guess, made by putting other elements into another crystal's structure, and relaxing or resizing it with learned potentials"}, "values": {"band_gap_eV": 2.52, "gap_type": "indirect", "least_direct_gap_eV": 2.57, "band_gap_with_spin_orbit_eV": null}, "ground_state": {"method": "r²SCAN", "program": "dft", "energy_above_hull_meV_per_atom": 0, "band_gap_eV": 1.18, "band_gap_with_spin_orbit_eV": 0.95, "magnetic_order": "antiferromagnetic"}, "notes_on_the_results": {"notes": ["HSE06 with spin–orbit coupling isn't set up here for magnets. The change that the coupling makes in r²SCAN would leave a gap of 2.29 eV, but what it does to this partly filled shell there needn't hold in HSE06."]}, "run_times": {"this_property": ["HSE06 single point with band energies (14 atoms, 45 k-points, bands at 9 k-points, spin-polarised): 46 s on 16 vCPUs (Intel Xeon)."]}}